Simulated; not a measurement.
{"formula": "Ca2Au3Zn4In", "space_group": "P-4m2", "property": "relaxed structure and formation energy", "method": {"name": "r²SCAN", "program": "our DFT code", "known_error": "On alloys and other crystals with few anions or none in our tests, it missed measured formation enthalpies by 0.05 eV per atom and volumes by 1.5% on average. Its competing phases and elements may have used any of our builds. Put on one zero, their energies agreed within 0.13 meV per atom in nine of ten, but about one magnetic run in fifty ended in another state."}, "notes": ["A learned potential took the relaxation's first steps, and DFT finished it. No distortion of lower symmetry was looked for, except any that an order of spins or orbitals brings, so the crystal may be unstable against one.", "The values with spin–orbit coupling rest on a further run, with no atom moved. All the others leave it out. In our tests on six compounds, our DFT code and VASP differed by 0.01 eV per atom on average in the coupling's effect on the formation energy.", "The hull is built from a list of measured and predicted phases of these elements, in the same method. Most of those were relaxed by a learned potential and then loosely by DFT, which in a few left the potential's cell as it was.", "In our tests the cohesive energies of 22 transition metals missed by 0.4 eV per atom on average, and a compound carries its elements' errors in proportion.", "The states at the Fermi level are averaged over about 0.1 eV.", "A label such as Au1 counts that element's sites, in the structure's order.", "The formation energy is relative to fcc Ca, fcc Au, hcp Zn and tetragonal In.", "Our list of phases has no other structure of this formula, so none was compared."], "structure": {"cell": {"a": 4.225, "c": 11.408}, "sites": [["Ca", "2g", 0, 0.5, 0.2566], ["Au", "1a", 0, 0, 0], ["Au", "2g", 0, 0.5, 0.6345], ["Zn", "1c", 0.5, 0.5, 0.5], ["Zn", "1d", 0, 0, 0.5], ["Zn", "2g", 0, 0.5, 0.8545], ["In", "1b", 0.5, 0.5, 0]], "relaxed_in": "r²SCAN", "before_relaxation": {"source": "a calculated one from the Alexandria database", "space_group": "P-4m2", "cell": {"a": 4.187, "c": 12.024}, "sites": [["Ca", "2g", 0, 0.5, 0.2596], ["Au", "1a", 0, 0, 0], ["Au", "2g", 0, 0.5, 0.6388], ["Zn", "1c", 0.5, 0.5, 0.5], ["Zn", "1d", 0, 0, 0.5], ["Zn", "2g", 0, 0.5, 0.8512], ["In", "1b", 0.5, 0.5, 0]]}}, "values": {"formation_energy_eV_per_atom": -0.492, "energy_above_hull_meV_per_atom": 45, "cohesive_energy_eV_per_atom": 2.76, "band_gap_eV": 0.0, "states_at_fermi_level_per_eV_per_atom": 0.45, "unenhanced_sommerfeld_coefficient_mJ_per_K2_per_mol_of_atoms": 1.07, "density_g_per_cm3": 8.54, "volume_Å3_per_atom": 20.36, "magnetic_order": "none", "formation_energy_with_spin_orbit_eV_per_atom": -0.505, "band_gap_with_spin_orbit_eV": 0.0, "states_at_fermi_level_with_spin_orbit_per_eV_per_atom": 0.46, "dimensions_of_bonding": 3, "is_polar": false, "nearest_neighbours_Å": {"Au–Zn": 2.51, "Zn–In": 2.69, "Ca–Au": 3.24}, "neighbours": {"Ca": "6 Au (4 at 3.24 and 2 at 3.61 Å), 8 Zn (4 at 3.25 and 4 at 3.49 Å) and 2 In at 3.61 Å", "Au1": "4 Zn at 2.69 Å, 4 In at 2.99 Å and 4 Ca at 3.61 Å [distorted cuboctahedron]", "Au2": "5 Zn (1 at 2.51 and 4 at 2.61 Å) and 4 Ca at 3.24 Å", "Zn1 and Zn2": "4 Au at 2.61 Å, 4 Zn at 2.99 Å and 4 Ca at 3.49 Å [distorted cuboctahedron]", "Zn3": "3 Au (1 at 2.51 and 2 at 2.69 Å), 2 In at 2.69 Å and 4 Ca at 3.25 Å", "In": "4 Zn at 2.69 Å, 4 Au at 2.99 Å and 4 Ca at 3.61 Å [distorted cuboctahedron]"}, "lowest_mixture_of_other_formulas": [{"formula": "CaAu2Zn4", "space_group": "P4_2/mnm", "share_of_atoms": 0.7, "formation_energy_eV_per_atom": -0.439, "structure_is_from": "Alexandria"}, {"formula": "CaAuIn", "space_group": "Pnma", "share_of_atoms": 0.3, "formation_energy_eV_per_atom": -0.765, "structure_is_from": "the Materials Project"}], "energy_above_that_mixture_meV_per_atom": 45}, "notes_on_the_results": {"notes": ["No lower state came from starting with parallel spins."]}, "run_times": {"relaxation_and_ground_state": ["The learned potential PET-MAD, first guess at the structure, which DFT may not use (10 atoms): 13 s on 4 vCPUs (AMD EPYC).", "Our DFT code, r²SCAN single point, 5 runs (10 atoms): from 12 s (144 k-points, light settings) to 25 s (432 k-points) on 4 vCPUs (AMD EPYC), summing to 88 s.", "Our DFT code, r²SCAN relaxation, 2 runs (10 atoms): 14 s (196 k-points, 6 steps) and 25 s (432 k-points, 5 steps) on 16 vCPUs (AMD EPYC).", "Our DFT code, r²SCAN single point with band energies (10 atoms, 256 k-points, bands at 121 k-points): 18 s on 16 vCPUs (AMD EPYC).", "Our DFT code, r²SCAN single point with density of states (10 atoms, 147 k-points, 1,176-point k-mesh for the density of states): 15 s on 16 vCPUs (AMD EPYC).", "Our DFT code, r²SCAN+SOC single point with density of states (10 atoms, 147 k-points, 1,176-point k-mesh for the density of states): 44 s on 16 vCPUs (AMD EPYC).", "Together these used 38 vCPU-minutes."]}}